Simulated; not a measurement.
{"formula": "Ag2MoI4O14", "space_group": "C2/c", "property": "the band gap in LAK, TASK, mTASK or HLE17, semilocal stand-ins for a hybrid", "method": {"name": "a meta-GGA made for gaps, starting from the crystal as relaxed in r²SCAN", "program": "VASP 6.6.1", "settings": {"functional": "LAK"}, "run_in": "LAK", "in_general": "Each meta-GGA is self-consistent on the ground state's structure and magnetic order, without spin–orbit coupling. Against measured gaps, our mean signed errors for s–p semiconductors and for insulators over 4.5 eV were: TASK +0.1 and −0.5 eV, mTASK +0.4 and +0.5, LAK −0.2 and −2.4, HLE17 −0.3 and −1.7, and r²SCAN −0.6 and −2.5. All were low for oxides with empty d shells, and TASK averaged −0.7 in oxides and fluorides. VASP gives the levels, and our own scripts find the band edges. Any check in GPAW calls Libxc through a wrapper of our own for LAK and HLE17, and makes some of its PAW files afresh."}, "structure": {"cell": {"a": 12.571, "b": 5.702, "c": 17.516, "beta": 99.07}, "sites": [["Ag", "8f", 0.1747, -0.0014, 0.4615], ["Mo", "4e", 0, 0.9264, 0.25], ["I", "8f", 0.0435, 0.4134, 0.5886], ["I", "8f", 0.2125, 0.5048, 0.8265], ["O", "8f", 0.0128, 0.151, 0.8592], ["O", "8f", 0.0493, 0.3062, 0.9976], ["O", "8f", 0.1093, 0.1107, 0.2552], ["O", "8f", 0.1146, 0.3707, 0.7491], ["O", "8f", 0.1224, 0.3899, 0.3907], ["O", "8f", 0.1619, 0.2553, 0.5681], ["O", "8f", 0.2362, 0.2547, 0.1213]], "relaxed_in": "r²SCAN", "starting_structure": "a measured one from the Crystallography Open Database"}, "values": {"band_gap_in_LAK_in_eV": 2.18, "excess_of_the_least_direct_gap_over_the_band_gap_in_LAK_in_eV": 0.1}, "notes_on_the_results": {"notes": ["Band gap in LAK, by VASP, on the structure that r²SCAN gave: 2.18 eV, indirect, from the zone-boundary point k = (1, 0, 0) to a point near k = (0.02, 0.46, 0). The least direct gap is 2.28 eV, at a point near k = (0.79, 0, −0.08). Here k is in the reciprocal axes of the conventional cell.", "Band gap in r²SCAN itself, by our DFT code in the ground state: 2.12 eV, indirect, from the zone-boundary point k = (1, 0, 0) to a point near k = (0.07, 0.46, −0.01)."]}, "run_times": {"this_calculation": ["VASP, LAK ground state and band-edge search (42 atoms, 15 k-points): 54 min on 16 vCPUs (Intel Xeon)."]}}